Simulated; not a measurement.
{"film": "amorphous In–Ga–Zn oxide (In:Ga:Zn = 5:1:6)", "defect": "one H in an oxygen vacancy", "method": "Plane-wave PAW DFT in VASP 6.6.1, with the potentials In_d, Ga_d_GW, Zn, O and H, at 450 eV, in a periodic amorphous cell of about 72 metal atoms, made self-consistent at the one k-point (¼, ¼, ¼). Each run begins with a rough one in PBEsol, which in a charged cell gives a BRMIX warning, as it starts from neutral atoms. Every run is a single point at a structure that r²SCAN relaxed in our DFT code, in a cell that a learned potential had quenched. A defect's structure is a minimum from a search about one site. It needn't be the lowest there, nor its charge the stable one. The cell has one defect for about 100 O, and a uniform background cancels any charge. Its O are matched to the perfect film's by the least movement, which also names any vacant site, and a distance from the defect is from the nearest of that site and its H. r²SCAN and LAK are meta-GGAs, and HSE06 is a screened hybrid. A quadrupole coupling, as NMR sees it, is C_Q = eQV_zz/h, where V_zz is the largest principal value in size of the electric field gradient at the nucleus, with the atoms at rest and no spin. η is that tensor's asymmetry, from 0 to 1, and near 1 the sign of C_Q means little. Q is 2.85783 for ²H, −25.58 for ¹⁷O, 772 for ¹¹⁵In, 107 for ⁷¹Ga and 122 for ⁶⁷Zn, in mb (Pyykkö, Mol. Phys. 116, 1328, 2018), the last good to 8%. The cores are frozen, so their polarisation is left out. The atoms described are any H, any hydroxyl's O, the nearest metal to any H on metal and, where electrons are trapped, the nearby metal or pair of metals whose spheres gain most s electrons in r²SCAN. Beside an H, those must also match the metals that hold the electrons in our DFT code. If that leaves no O or no metal, the most changed one is added, which is that within 4 Å whose 1s level the defect moves most, up or down. In, Ga and Zn count as bonded to O within 2.65, 2.35 and 2.5 Å, and to H within 2.45, 2.2 and 2.25, and H to O within 1.3.", "film's_making": "The film is modelled by 7 cubic, periodic and stoichiometric cells of 162 atoms, with no surface and no hydrogen of their own. A learned potential cooled each from a melt, at 10 K/ps from 1,900 to 700 K, at no pressure. 1 more of this film's cells was dropped for beginning to crystallise. r²SCAN relaxed the cells to zero pressure, though a cube keeps a shear stress of about 1 GPa, and aged them: it put a vacancy (neutral, and +2) or a proton at each O, or a hydride beside each metal atom, relaxed, undid that and relaxed again, and kept any form that was over 0.04 eV lower with no O–O or metal–metal bond. A wider search can still find lower ones. A sputtered or ALD film isn't made so, and its structure may differ.", "known_errors": "Against PySCF's r²SCAN with all electrons in 11 small molecules, the gradients at In, Ga and Zn were on average 10 to 12% too small with the usual potentials, and 2 to 4% with semicore ones, which free the next s and p shells. With either they were about 4% too small at O, and 3% too large at H. In four cells of amorphous InGaZnO₄, semicore potentials raised In's by 10%, Ga's by 9% and Zn's by 4%. No value here is corrected for that. In five defects' cells with the usual potentials, a cutoff of 600 eV or four k-points moved an element's in r²SCAN by under 1% on average. No larger cell was tried, and no second code has repeated a film.", "lab_check": "Against seven measured couplings of Zn, Ga and O in crystalline oxides and hydroxides, r²SCAN's median miss was 20%, which misses our bar of 15%, LAK's 20% and HSE06's 18%. r²SCAN's were 20 to 26% too small at three Ga, 43% at the one Zn, and up to 17% too large at three O. With semicore potentials, which we tried afterwards, its median miss was 18%. We found none at In or H, or in a film.", "series": "Quadrupole couplings: single H atoms in oxygen vacancies in amorphous In–Ga–Zn oxide (In:Ga:Zn = 5:1:6)", "cell": {"name": "cell 3, site 79", "atoms_with_no_defect": "In30 Ga6 Zn36 O90", "side_Å": 12.78, "film's_density_g/cm³": 6.14}, "charge": "+1", "hydrogen_is": "H on metal", "metals_about_the_vacant_site_in_the_perfect_film": "In2Zn2", "atoms_within_4_Å_of_the_defect_or_described_below,_by_their_numbers_in_this_cell,_xyz_in_Å": "the vacant site: 0.03 0.17 0.35; H 161: 0.00 0.00 0.00; In 8: 0.97 0.31 -1.59; Zn 39: 0.01 -1.69 1.06; Zn 65: 1.09 0.52 2.24; In 14: -1.00 2.18 0.12; O 82: -0.14 2.09 1.98; O 89: -0.71 -2.48 -0.43; O 158: 1.69 -1.28 1.80; O 145: 0.47 2.27 -1.34; O 72: 3.04 0.68 -0.87; O 140: -2.95 1.55 0.36; O 92: -1.15 -2.01 2.69; O 117: 2.52 1.81 2.06; O 116: 1.60 -1.05 -2.93; O 95: -3.18 -0.72 -1.38; O 133: -0.72 0.41 -3.44; Zn 69: -2.39 0.56 -2.56; Zn 62: -2.45 -2.50 -1.13; Ga 31: -3.69 -0.10 0.34; O 122: 2.47 -2.73 -0.70; O 93: 0.64 0.28 4.14; Ga 35: 3.73 1.31 0.79; Zn 71: 1.28 3.51 2.04", "nuclei": [{"nucleus": "²H of atom 161", "is": "an H on metal", "neighbours_(and_how_many_O_each_metal_has)": "In at 1.89 Å (4 O), Zn at 1.99 Å (3 O), In at 2.40 Å (4 O); nearest O at 2.62 and 2.67 Å", "C_Q_MHz": {"r²SCAN": 0.035, "LAK": 0.036, "HSE06": 0.036}, "η": {"r²SCAN": 0.63, "LAK": 0.63, "HSE06": 0.63}}, {"nucleus": "¹⁷O of atom 93", "is": "the most changed O within 4 Å", "neighbours_(and_how_many_O_each_metal_has)": "Zn at 1.94 Å (4 O), Zn at 1.96 Å (4 O), Zn at 1.96 Å (4 O), In at 2.28 Å (6 O)", "from_the_defect_Å": 3.84, "in_the_perfect_film": "Zn at 1.96 Å (4 O), Zn at 1.98 Å (4 O), Zn at 2.00 Å (4 O), In at 2.34 Å (6 O)", "moved_from_there_Å": 0.58, "in_the_perfect_film_in_r²SCAN": {"C_Q_MHz": -2.0, "η": 0.65}, "C_Q_MHz": {"r²SCAN": 1.57, "LAK": 1.51, "HSE06": 1.54}, "η": {"r²SCAN": 0.66, "LAK": 0.61, "HSE06": 0.69}}, {"nucleus": "¹¹⁵In of atom 8", "is": "the nearest metal to an H on metal", "neighbours": "O at 2.01, 2.04, 2.22 and 2.51 Å; H at 1.89 Å; nearest metal In at 3.22 Å", "from_the_defect_Å": 1.89, "in_the_perfect_film": "O at 1.98, 2.02, 2.12 and 2.22 Å; nearest metal In at 3.15 Å", "moved_from_there_Å": 0.05, "in_the_perfect_film_in_r²SCAN": {"C_Q_MHz": -461, "η": 0.37}, "C_Q_MHz": {"r²SCAN": -430, "LAK": -426, "HSE06": -454}, "η": {"r²SCAN": 0.2, "LAK": 0.21, "HSE06": 0.21}}], "other_atoms_within_4_Å": {"columns": "the atom (and its neighbours), its distance from the defect in Å, C_Q in MHz in the perfect film in r²SCAN, the same here in r²SCAN, LAK and HSE06, and η here in r²SCAN", "rows": ["Zn 39 (3 O and 1 H, was 4 O) 1.99 -19.8 -40.6 -41.0 -42.7 0.98", "Zn 65 (4 O) 2.20 15.4 22.3 22.7 22.7 0.52", "In 14 (4 O and 1 H, was 5 O) 2.28 153 242 239 255 0.29", "O 82 (In2Zn2) 2.53 -2.98 -2.57 -2.30 -2.86 0.92", "O 89 (Zn3) 2.62 -2.54 -3.18 -3.00 -3.33 0.72", "O 158 (InZn2) 2.64 2.53 4.24 3.99 4.40 0.89", "O 145 (In2Zn) 2.67 5.42 5.31 4.93 5.62 0.53", "O 72 (In3Ga) 3.23 2.75 2.82 2.64 2.93 0.22", "O 140 (InGaZn) 3.28 5.76 6.20 5.86 6.41 0.53", "O 92 (InGaZn2) 3.41 1.24 0.95 0.90 0.92 0.74", "O 117 (GaZn3) 3.43 -2.56 -2.92 -2.82 -3.06 0.17", "O 116 (In2Zn2, was In2Zn) 3.50 5.13 -3.42 -3.18 -3.67 0.75", "O 95 (InGaZn2) 3.54 3.28 2.95 2.80 3.02 0.56", "O 133 (InZn3, was Zn3) 3.54 2.57 -2.18 -2.03 -2.24 0.87", "Zn 69 (3 O, was 4 O) 3.55 42.6 50.7 51.6 51.3 0.10", "Zn 62 (4 O) 3.68 -20.6 -17.2 -17.4 -17.9 0.87", "Ga 31 (4 O) 3.70 31.2 34.7 34.6 35.6 0.06", "O 122 (In2Zn, was In2Zn2) 3.75 3.85 5.30 4.96 5.53 0.37", "Ga 35 (4 O) 3.89 17.0 18.8 18.8 19.5 0.27", "Zn 71 (5 O) 3.95 -25.5 22.2 22.6 22.3 0.84"]}, "run_times": ["r²SCAN ground state, with core levels and field gradients, in VASP, 2 runs (162 atoms): 562 to 588 s each on 16 vCPUs (AMD EPYC).", "LAK ground state, with core levels and field gradients, in VASP (162 atoms): 612 s on 16 vCPUs (Intel Xeon).", "HSE06 ground state, with core levels and field gradients, in VASP (162 atoms): 2,845 s on 16 vCPUs (Intel Xeon)."]}